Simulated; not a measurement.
{"formula": "MgScAlS4", "space_group": "Imma", "property": "electric field gradients and quadrupole couplings", "method": {"name": "r²SCAN", "program": "dft", "known_error": "In our tests on 74 crystals, 83 quadrupole couplings of various elements lay typically 10% from the measured ones, and within 25% four times in five, though small ones can be far off."}, "notes": ["The gradients are for atoms at rest. Vzz is the tensor's principal value of largest size. A coupling is the size of eQVzz/h, for the isotope's tabulated quadrupole moment Q (Stone, IAEA, INDC(NDS)-0833, 2021). A site's number counts its element's sites in the structure's order.", "The remaining notes are on the crystal's structure and ground state.", "The gap in r²SCAN is typically 20 to 30% too narrow, by our tests."], "caution": "Some of these results are doubtful; see the notes after them.", "values": {"sites": {"Mg": {"Vzz_1e21_V_per_m2": 0.54, "asymmetry": 0.39, "isotope": "25Mg", "quadrupole_coupling_size_MHz": 2.58, "highest_NQR_line_MHz": 0.754}, "Sc": {"Vzz_1e21_V_per_m2": 1.48, "asymmetry": 0.55, "isotope": "45Sc", "quadrupole_coupling_size_MHz": 7.87, "highest_NQR_line_MHz": 1.63}, "Al": {"Vzz_1e21_V_per_m2": -0.69, "asymmetry": 0.86, "Vzz_axis": "along b", "isotope": "27Al", "quadrupole_coupling_size_MHz": 2.45, "highest_NQR_line_MHz": 0.665}, "S1": {"Vzz_1e21_V_per_m2": 7.91, "asymmetry": 0.05, "isotope": "33S", "quadrupole_coupling_size_MHz": 13.3, "highest_NQR_line_MHz": 6.64}, "S2": {"Vzz_1e21_V_per_m2": 7.29, "asymmetry": 0.11, "isotope": "33S", "quadrupole_coupling_size_MHz": 12.2, "highest_NQR_line_MHz": 6.13}}}, "structure": {"cell": {"a": 7.319, "b": 7.353, "c": 10.398}, "sites": [["Mg", "4c", 0.25, 0.25, 0.25], ["Sc", "4a", 0, 0, 0], ["Al", "4e", 0, 0.25, 0.6321], ["S", "8h", 0, 0.0058, 0.2465], ["S", "8i", 0.2475, 0.25, 0.0002]], "relaxed_in": "r²SCAN", "starting_structure": "a calculated one from the Alexandria database"}, "ground_state": {"method": "r²SCAN", "program": "dft", "energy_above_hull_meV_per_atom": 30, "magnetic_order": "none"}, "notes_on_the_results": {"notes": ["By Löwdin's projections, Al's p orbital along the axis of Vzz holds 0.53 electrons, and the two across it 0.51 each on average. These counts move charge from anions to cations, so they compare only between sites with like neighbours, and to about 0.03 electron. In our tests an imbalance of under 0.2 electron followed the gradient poorly.", "Where the asymmetry is near 1, Vzz's sign and axis say little."]}, "run_times": {"this_property": ["r²SCAN single point with electric field gradients (14 atoms, 5×5×5 k-mesh): 7 s on 4 vCPUs (AMD EPYC).", "r²SCAN single point (14 atoms, 5×5×5 k-mesh): 12 s on 4 vCPUs (AMD EPYC).", "Together these used 76 vCPU-seconds."]}}